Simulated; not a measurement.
{"formula": "V(PO4)Cl", "space_group": "C2/c", "property": "band gap", "method": {"name": "HSE06, without phonons or spin–orbit coupling", "program": "dft", "known_error": "In our tests on seven magnetic oxides of Ti or V, HSE06's gap was 0.9 to 2.2 eV wider than the measured one."}, "notes": ["Whether the gap is direct is judged in the zone of the magnetic cell, which is twice as large as the crystal's primitive cell and folds its bands.", "Excitations within a partly filled d shell can absorb light far below this gap.", "The remaining notes are on the crystal's structure and ground state.", "r²SCAN+U can choose the wrong magnetic order, or give one to a crystal that really has none.", "A U can give moments to a compound with one d electron that really has none, as it does the metal SrVO₃, and VO₂, whose ions really pair."], "structure": {"cell": {"a": 7.331, "b": 7.47, "c": 7.607, "beta": 112.71}, "sites": [["V", "4c", 0.25, 0.25, 0], ["P", "4e", 0, 0.0864, 0.25], ["O", "8f", 0.0614, 0.2008, 0.1183], ["O", "8f", 0.1719, 0.0412, 0.8672], ["Cl", "4e", 0, 0.5924, 0.25]], "relaxed_in": "r²SCAN+U (U = 1 eV on V)", "starting_structure": "a calculated one, made by putting other elements into a structure from the Materials Project or the Crystallography Open Database and relaxing it with the learned potential PET-OMat"}, "values": {"band_gap_eV": 2.66, "gap_type": "indirect", "least_direct_gap_eV": 2.7, "sizes_of_the_largest_moments_within_atomic_spheres_μB": {"V": 0.79}}, "ground_state": {"method": "r²SCAN+U", "program": "dft", "energy_above_hull_meV_per_atom": 33, "band_gap_eV": 1.25, "magnetic_order": "antiferromagnetic"}, "run_times": {"this_property": ["HSE06 single point with band energies (28 atoms, 3×3×3 k-mesh, bands at 10 k-points, spin-polarised): 82 s on 16 vCPUs (Intel Xeon 6975P-C)."]}}